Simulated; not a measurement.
{"formula": "Co2Ni8Ir", "space_group": "C2/m", "property": "magnetic moments under pressure", "method": {"name": "r²SCAN, from cells of slightly less and more volume with the shape and atoms relaxed, at 0 K", "program": "dft", "known_error": "In our tests of r²SCAN on three strongly magnetic metals, the net moment's fall with pressure was within 12% of the measured one in two of them, but three times too small in YFe₂, and in 29 crystals whose d ln m/d ln V was 1 or more, another meta-GGA found no magnetic order in half, and typically differed by a factor of two in the rest."}, "notes": ["The values leave out spin–orbit coupling.", "The remaining notes are on the crystal's structure and ground state.", "r²SCAN puts the magnetic metals Cr, Fe and Co too low in energy beside many of their compounds, so one that has been made can seem unstable, most of all where that element is among its competing phases.", "The magnetic orders were compared without spin–orbit coupling, which is strong on Ir, and can change which is lowest.", "r²SCAN can give a metal moments that are too large, or that the real one lacks, and can choose the wrong order."], "structure": {"cell": {"a": 12.795, "b": 3.503, "c": 5.565, "beta": 104.66}, "sites": [["Co", "4i", 0.274, 0, 0.371], ["Ni", "4i", 0.0927, 0, 0.4539], ["Ni", "4i", 0.1841, 0, 0.9099], ["Ni", "4i", 0.3611, 0, 0.8146], ["Ni", "4i", 0.4515, 0, 0.2789], ["Ir", "2a", 0, 0, 0]], "relaxed_in": "r²SCAN", "starting_structure": "a calculated one from the Alexandria database"}, "values": {"log_moment_slope_with_log_volume": 0.67, "hydrostatic_bulk_modulus_GPa": 229}, "ground_state": {"method": "r²SCAN", "program": "dft", "energy_above_hull_meV_per_atom": 16, "magnetic_order": "ferromagnetic"}, "notes_on_the_results": {"notes": ["With 2% less and more volume (steps of 0.02 in ln V), and the shape and atoms relaxed, in the same magnetic order, the pressure changes by +4.81 and −4.36 GPa, which is a bulk modulus of 229 GPa. Each 1% of volume changes a by 0.34%, b by 0.33% and c by 0.32%, and the angles too.", "The integral of the spin density's size, which is 1.13 μB per atom, changes by −1.35% when squeezed and by +1.33% when stretched, so d ln m/d ln V is 0.67. The net moment changes by −0.111 and +0.108 μB per formula unit."]}, "run_times": {"this_property": ["r²SCAN relaxation in a fixed cell, 9 runs (11 atoms, 800 k-points, spin-polarised): from 47 s (1 step) to 5.7 min (4 steps) on 16 vCPUs (Intel Xeon), summing to 16 min."]}}